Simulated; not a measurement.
{"formula": "TiPdGe", "space_group": "Pnma", "property": "relaxed structure and formation energy", "method": {"name": "r²SCAN", "program": "dft", "known_error": "On alloys and other crystals with few anions or none in our tests, it missed measured formation enthalpies by 0.05 eV per atom and volumes by 1.5% on average. Its competing phases and elements may have used one too. Put on one zero, their energies agreed within 0.13 meV per atom in nine of ten, but about one magnetic run in fifty ended in another state."}, "notes": ["A learned potential took the relaxation's first steps, and DFT finished it. No distortion of lower symmetry was looked for, except any that an order of spins or orbitals brings, so the crystal may be unstable against one.", "The hull is built from a list of measured and predicted phases of these elements, in the same method. Most of those were relaxed by a learned potential and then loosely by DFT, which in a few left the potential's cell as it was.", "In our tests the cohesive energies of 22 transition metals missed by 0.4 eV per atom on average, and a compound carries its elements' errors in proportion."], "caution": "Some of these results are doubtful; see the notes after them.", "values": {"formation_energy_eV_per_atom": -0.735, "energy_above_hull_meV_per_atom": 0, "cohesive_energy_eV_per_atom": 4.96, "band_gap_eV": 0.0, "states_at_fermi_level_per_eV_per_atom": 0.11, "unenhanced_sommerfeld_coefficient_mJ_per_K2_per_mol_of_atoms": 0.27, "density_g_per_cm3": 8.12, "volume_Å3_per_atom": 15.47, "magnetic_order": "none", "dimensions_of_bonding": 3, "is_polar": false, "nearest_neighbours_Å": {"Pd–Ge": 2.46, "Ti–Ge": 2.65}, "neighbours": {"Ti": "5 Ge (2 at 2.65, 1 at 2.68 and 2 at 2.80 Å), 6 Pd at 2.94 to 3.11 Å and 4 Ti (2 at 3.35 and 2 at 3.40 Å)", "Pd": "4 Ge (1 at 2.46, 2 at 2.49 and 1 at 2.60 Å), 2 Pd at 2.81 Å and 6 Ti at 2.94 to 3.11 Å [distorted cuboctahedron]", "Ge": "4 Pd (1 at 2.46, 2 at 2.49 and 1 at 2.60 Å) and 5 Ti (2 at 2.65, 1 at 2.68 and 2 at 2.80 Å)"}, "shortest_distances_of_other_pairs_Å": {"Ge–Ge": 3.72}, "lowest_mixture_of_other_formulas": [{"formula": "Ti5Ge4", "space_group": "Pnma", "share_of_atoms": 0.522, "formation_energy_eV_per_atom": -0.737, "structure_is_from": "the Materials Project"}, {"formula": "Pd2Ge", "space_group": "P-62m", "share_of_atoms": 0.304, "formation_energy_eV_per_atom": -0.522, "structure_is_from": "the Materials Project"}, {"formula": "TiPd3", "space_group": "P6_3/mmc", "share_of_atoms": 0.174, "formation_energy_eV_per_atom": -0.658, "structure_is_from": "the Materials Project"}], "energy_above_that_mixture_meV_per_atom": -77}, "measured": ["Measured on TiGePd (P-62m): volume 15.52 Å³/atom (293 K, diffraction)."], "structure": {"cell": {"a": 6.395, "b": 3.844, "c": 7.551}, "sites": [["Ti", "4c", 0.0346, 0.25, 0.1832], ["Pd", "4c", 0.1431, 0.25, 0.5616], ["Ge", "4c", 0.2429, 0.25, 0.876]], "relaxed_in": "r²SCAN", "before_relaxation": {"source": "a calculated one from the Materials Project", "space_group": "Pnma", "cell": {"a": 6.402, "b": 3.845, "c": 7.552}, "sites": [["Ti", "4c", 0.0346, 0.25, 0.1831], ["Pd", "4c", 0.143, 0.25, 0.5617], ["Ge", "4c", 0.243, 0.25, 0.8759]]}}, "notes_on_the_results": {"notes": ["The states at the Fermi level are averaged over about 0.1 eV. Its bands overlap so little that this average may be what gives it most of them, so they and the Sommerfeld coefficient are only rough.", "The formation energy is relative to ω-Ti (lower in r²SCAN than its usual form), fcc Pd (ferromagnetic in r²SCAN, unlike the real metal; the moments lower it by about 10 meV per atom) and diamond Ge.", "Another structure of this formula, one built by analogy with a form of HfPdGe, in space group P2_1/m, lies 7 meV per atom above the crystal.", "The relaxed crystal is itself among the listed phases, one from the Materials Project, and the Materials Project or the COD lists a sample in its space group.", "No lower state came from starting with parallel spins.", "It has no gap, as the valence and conduction bands overlap, by at least 0.15 eV.", "Its bands, in r²SCAN, touch or overlap only slightly, and that functional can close a real gap."]}, "run_times": {"relaxation_and_ground_state": ["The learned potential PET-MAD, first guess at the structure, which DFT may not use (12 atoms): 17 s on 4 vCPUs (AMD EPYC).", "r²SCAN single point, 5 runs (12 atoms): from 12 s (168 k-points, light settings) to 21 s (168 k-points, spin-polarised, light settings) on 4 vCPUs (AMD EPYC), summing to 84 s.", "r²SCAN relaxation (12 atoms, 224 k-points, 5 steps): 10 s on 16 vCPUs (AMD EPYC).", "r²SCAN single point with band energies, 2 runs (12 atoms, 240 k-points): 11 s (bands at 238 k-points) and 20 s (bands at 692 k-points) on 16 vCPUs (AMD EPYC).", "r²SCAN single point with band energies, 2 runs (12 atoms, 240 k-points): 18 s (bands at 10 k-points) and 21 s (bands at 23 k-points) on 4 vCPUs (AMD EPYC).", "Together these used 20 vCPU-minutes."]}}